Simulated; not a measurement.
{"formula": "HfTiPd2Cu2In2", "space_group": "P-4m2", "property": "relaxed structure and formation energy", "method": {"name": "r²SCAN", "program": "dft", "known_error": "On alloys and other crystals with few anions or none in our tests, it missed measured formation enthalpies by 0.05 eV per atom and volumes by 1.5% on average. Its competing phases and elements may have used any of our builds. Put on one zero, their energies agreed within 0.13 meV per atom in nine of ten, but about one magnetic run in fifty ended in another state."}, "notes": ["A learned potential took the relaxation's first steps, and DFT finished it. No distortion of lower symmetry was looked for, except any that an order of spins or orbitals brings, so the crystal may be unstable against one.", "The values with spin–orbit coupling rest on a further run, with no atom moved. All the others leave it out.", "The hull is built from a list of measured and predicted phases of these elements, in the same method. Most of those were relaxed by a learned potential and then loosely by DFT, which in a few left the potential's cell as it was.", "In our tests the cohesive energies of 22 transition metals missed by 0.4 eV per atom on average, and a compound carries its elements' errors in proportion.", "The states at the Fermi level are averaged over about 0.1 eV.", "A label such as In1 counts that element's sites, in the structure's order.", "Our list of phases has no other structure of this formula, so none was compared."], "values": {"formation_energy_eV_per_atom": -0.439, "energy_above_hull_meV_per_atom": 21, "cohesive_energy_eV_per_atom": 4.42, "band_gap_eV": 0.0, "states_at_fermi_level_per_eV_per_atom": 0.42, "unenhanced_sommerfeld_coefficient_mJ_per_K2_per_mol_of_atoms": 0.99, "density_g_per_cm3": 10.15, "volume_Å3_per_atom": 16.28, "magnetic_order": "none", "formation_energy_with_spin_orbit_eV_per_atom": -0.44, "band_gap_with_spin_orbit_eV": 0.0, "states_at_fermi_level_with_spin_orbit_per_eV_per_atom": 0.42, "dimensions_of_bonding": 3, "is_polar": false, "nearest_neighbours_Å": {"Cu–In": 2.73, "Ti–Cu": 2.73, "Pd–In": 2.74, "Ti–Pd": 2.74, "Hf–Pd": 2.79}, "neighbours": {"Hf": "4 Pd at 2.79 Å, 4 Cu at 2.80 Å and 6 In (4 at 3.18 and 2 at 3.21 Å)", "Ti": "4 Cu at 2.73 Å, 4 Pd at 2.74 Å and 6 In (4 at 3.18 and 2 at 3.21 Å)", "Pd": "2 Ti at 2.74 Å, 4 In (2 at 2.74 and 2 at 2.79 Å), 2 Hf at 2.79 Å and 5 Cu (1 at 3.11 and 4 at 3.18 Å)", "Cu": "2 Ti at 2.73 Å, 4 In (2 at 2.73 and 2 at 2.80 Å), 2 Hf at 2.80 Å and 5 Pd (1 at 3.11 and 4 at 3.18 Å)", "In1": "4 Pd at 2.79 Å, 4 Cu at 2.80 Å, 4 Hf at 3.18 Å and 2 Ti at 3.21 Å", "In2": "4 Cu at 2.73 Å, 4 Pd at 2.74 Å, 4 Ti at 3.18 Å and 2 Hf at 3.21 Å"}, "lowest_mixture_of_other_formulas": [{"formula": "Pd2HfIn", "space_group": "Fm-3m", "share_of_atoms": 0.353, "formation_energy_eV_per_atom": -0.733, "structure_is_from": "the Materials Project"}, {"formula": "Ti2Cu2In", "space_group": "P4_2/mnm", "share_of_atoms": 0.257, "formation_energy_eV_per_atom": -0.223, "structure_is_by_analogy": true}, {"formula": "HfPdCu4", "space_group": "F-43m", "share_of_atoms": 0.221, "formation_energy_eV_per_atom": -0.333, "structure_is_from": "OQMD"}, {"formula": "Pd2In3", "space_group": "P-3m1", "share_of_atoms": 0.092, "formation_energy_eV_per_atom": -0.556, "structure_is_from": "the Materials Project"}, {"formula": "Ti2In5", "space_group": "P4/mbm", "share_of_atoms": 0.077, "formation_energy_eV_per_atom": -0.251, "structure_is_from": "the Materials Project"}], "energy_above_that_mixture_meV_per_atom": 21}, "structure": {"cell": {"a": 4.502, "c": 6.425}, "sites": [["Hf", "1a", 0, 0, 0], ["Ti", "1c", 0.5, 0.5, 0.5], ["Pd", "2g", 0, 0.5, 0.2564], ["Cu", "2g", 0, 0.5, 0.7398], ["In", "1b", 0.5, 0.5, 0], ["In", "1d", 0, 0, 0.5]], "relaxed_in": "r²SCAN", "before_relaxation": {"source": "a calculated one from the Open Quantum Materials Database", "space_group": "P-4m2", "cell": {"a": 4.537, "c": 6.431}, "sites": [["Hf", "1a", 0, 0, 0], ["Ti", "1c", 0.5, 0.5, 0.5], ["Pd", "2g", 0, 0.5, 0.2561], ["Cu", "2g", 0, 0.5, 0.7424], ["In", "1b", 0.5, 0.5, 0], ["In", "1d", 0, 0, 0.5]]}}, "notes_on_the_results": {"notes": ["The formation energy is relative to hcp Hf, ω-Ti (lower in r²SCAN than its usual form), fcc Pd (ferromagnetic in r²SCAN, unlike the real metal; the moments lower that metal by about 10 meV per Pd atom), fcc Cu and tetragonal In.", "No lower state came from starting with parallel or opposed spins."]}, "run_times": {"relaxation_and_ground_state": ["The learned potential PET-MAD, first guess at the structure, which DFT may not use (8 atoms): 10 s on 4 vCPUs (AMD EPYC).", "r²SCAN single point, 9 runs: from 14 s (8 atoms, 256 k-points, light settings) to 51 s (16 atoms, 128 k-points, spin-polarised, light settings) on 4 vCPUs (AMD EPYC), summing to 4.7 min.", "r²SCAN single point (16 atoms, 128 k-points, spin-polarised, light settings): 20 s on 16 vCPUs (AMD EPYC).", "r²SCAN relaxation (8 atoms, 256 k-points, 4 steps): 31 s on 4 vCPUs (AMD EPYC).", "r²SCAN relaxation (8 atoms, 640 k-points, 4 steps): 13 s on 16 vCPUs (AMD EPYC).", "r²SCAN single point with band energies (8 atoms, 360 k-points, bands at 179 k-points): 48 s on 4 vCPUs (AMD EPYC).", "r²SCAN single point with density of states (8 atoms, 245 k-points, 1,960-point k-mesh for the density of states): 32 s on 4 vCPUs (AMD EPYC).", "r²SCAN+SOC single point with density of states (8 atoms, 245 k-points, 1,960-point k-mesh for the density of states): 33 s on 16 vCPUs (AMD EPYC).", "Together these used 44 vCPU-minutes."]}}